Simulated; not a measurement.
{"formula": "Ba8PdPtAu2", "space_group": "P2/m", "property": "Bader charges", "method": {"name": "r²SCAN, with Bader's analysis of the density", "program": "our DFT code", "known_error": "In our tests on over 100 crystals, our DFT code's and VASP's mean charges of an element differed by 0.01 e in the median, and by about 0.3 e at most, in perchlorates, where our DFT code's match a calculation with all the electrons."}, "notes": ["A Bader charge is not an oxidation state: in a salt it's usually smaller, and in an alloy it also counts how the atoms share the space.", "Our own script averages the atoms' charges, and gives any maximum of the density on a bond between two like atoms of a non-metal or metalloid to those atoms.", "Electrons between the atoms, as in an electride, count as an atom's unless the density has a maximum there.", "The values leave out spin–orbit coupling."], "structure": {"cell": {"a": 7.637, "b": 9.523, "c": 7.711, "beta": 90.42}, "sites": [["Ba", "2m", 0.2847, 0, 0.3034], ["Ba", "2n", 0.2822, 0.5, 0.3004], ["Ba", "4o", 0.2027, 0.2532, 0.8145], ["Pd", "1a", 0, 0, 0], ["Pt", "1b", 0, 0.5, 0], ["Au", "2l", 0.5, 0.2507, 0.5]], "relaxed_in": "r²SCAN", "starting_structure": "a calculated one from the Alexandria database"}, "values": {"mean_charges_e": {"Ba": 0.93, "Pd": -1.82, "Pt": -1.99, "Au": -1.8}, "mean_basin_volumes_Å3": {"Ba": 43.6, "Pd": 50.0, "Pt": 50.2, "Au": 56.0}}, "ground_state": {"method": "r²SCAN", "program": "our DFT code", "energy_above_hull_meV_per_atom": 0, "magnetic_order": "none"}, "run_times": {"this_property": ["Our DFT code, r²SCAN single point with Bader charges (12 atoms, 160 k-points): 28 s on 16 vCPUs (AMD EPYC)."]}}